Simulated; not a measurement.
{"formula": "La5Ru2Au2", "space_group": "Cmce", "property": "plasma frequency and Fermi velocity", "method": {"name": "r²SCAN", "program": "The DFT code and BoltzTraP2 26.3.1", "known_error": "In our tests on 28 metals, its plasma frequencies missed the measured ones by 13% in the median and were mostly too high, most of all in the magnets Fe and FeSn, at 1.7 and 2.6 times the measured."}, "notes": ["BoltzTraP2 interpolated the bands from 1385 irreducible k-points. The sums over the Fermi surface are at 300 K, without spin–orbit coupling. The plasma frequency is Drude's, unscreened. All electrons are taken to have one mean free path λ, which isn't calculated. Correlations that make electrons heavier are left out."], "structure": {"cell": {"a": 15.43, "b": 7.943, "c": 7.866}, "sites": [["La", "4a", 0, 0, 0], ["La", "16g", 0.1251, 0.1727, 0.3304], ["Ru", "8f", 0, 0.1422, 0.6409], ["Au", "8d", 0.2111, 0, 0]], "relaxed_in": "r²SCAN", "starting_structure": "a calculated one from the Alexandria database"}, "values": {"plasma_frequency_eV": 2.35, "rms_fermi_velocity_1e5_m_per_s": 3.33, "resistivity_times_mean_free_path_1e-16_ohm_m2": 32.6, "lowest_plasma_frequency_eV": 1.7, "highest_plasma_frequency_eV": 2.99, "resistivity_times_mean_free_path_along_best_axis_1e-16_ohm_m2": 22.3, "resistivity_times_mean_free_path_along_worst_axis_1e-16_ohm_m2": 52.6}, "ground_state": {"method": "r²SCAN", "program": "dft", "energy_above_hull_meV_per_atom": 30, "magnetic_order": "none"}, "notes_on_the_results": {"notes": ["The plasma frequency is 2.99 eV along c, 2.16 along b and 1.70 along a, with a root mean square of 2.35. On their own k-mesh, these sums have 0.51 states per eV and atom at the Fermi level.", "The resistivity times λ is 22.3 × 10⁻¹⁶ Ω m² along c, 35.3 along b and 52.6 along a, with a harmonic mean of 32.6."]}, "run_times": {"this_property": ["r²SCAN single point with band energies, 10 runs (18 atoms, 90 k-points): from 17 s (bands at 36 k-points) to 5.6 min (bands at 320 k-points) on 16 vCPUs, summing to 17 min.", "BoltzTraP2, band interpolation and Boltzmann transport, 5 runs (18 atoms, 12 bands): from 4 s (207 irreducible k-points) to 13 s (1,385 irreducible k-points) on 4 vCPUs (Intel Xeon), summing to 33 s.", "Together these used 4.4 vCPU-hours."]}}